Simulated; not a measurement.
{"formula": "CrPd6Te", "space_group": "P4/mmm", "property": "orbital make-up of the electronic states", "method": {"name": "r²SCAN, with Löwdin's projections of the states", "program": "our DFT code", "known_error": "In our tests on 61 crystals, our DFT code and VASP agreed within 0.05 eV on a centre and 1 point on a share nine times in ten, but another choice of orbitals often changes a share by 10 to 60% of itself, and typically moves a centre by 0.1 eV, or by 0.3 for an early metal's d and 0.7 for a metal's p."}, "notes": ["Our DFT code projects the states on free atoms' orbitals, made orthogonal by Löwdin's method, and our own script averages over energy, so counts and shares are approximate.", "A shell's centre is the mean energy of the middle 80% of its filled states, over all its element's atoms, and its marks are the means around their 10% and 90% points. Its count includes its share of the bonds, so a formally empty shell has one too.", "Energies are from the Fermi level, and states are counted down to −12 eV, or −17 for Cr 3d, Te 5s and Te 5p. A shell may have gaps between its marks, so its centre is a mean and needn't be a level. Weight in a distant band can pull a mark far out, and the centre too.", "Densities of states are of both spins, and are converged to about 5%, except beside narrow peaks and in dips. Those at the Fermi level are averaged over about 0.1 eV, so beside a steep edge they take in its tail.", "The rest of the states lies in shells that aren't named, such as most elements' outer s, or in no orbital, as between the atoms. Most metals' empty p shells aren't projected on, so their neighbours' counts and shares take in part of that weight.", "These states are calculated without spin–orbit coupling, which would split Te 5p.", "The remaining notes are on the crystal's structure and ground state.", "r²SCAN can give a metal moments that are too large, or that the real one lacks, and can choose the wrong order."], "values": {"filled_shells": {"Cr 3d": {"electrons_per_atom": 4.8, "centre_eV": -1.71, "lower_mark_eV": -4.1, "upper_mark_eV": -0.3}, "Pd 4d": {"electrons_per_atom": 9.3, "centre_eV": -2.71, "lower_mark_eV": -4.6, "upper_mark_eV": -0.8}, "Te 5s": {"electrons_per_atom": 1.8, "centre_eV": -12.36, "lower_mark_eV": -13.6, "upper_mark_eV": -3.1}, "Te 5p": {"electrons_per_atom": 3.8, "centre_eV": -5.33, "lower_mark_eV": -6.9, "upper_mark_eV": -1.2}}, "states_at_the_fermi_level_per_eV_per_atom": 0.98, "mean_states_per_eV_per_atom_in_ranges_from_the_fermi_level": {"−1.5 to 0 eV": 1.25, "−0.3 to 0 eV": 1.21, "0 to 0.3 eV": 0.7, "0 to 1.5 eV": 0.43}, "shares_at_the_fermi_level_percent": {"Pd 4d": 62, "Cr 3d": 21, "Te 5p": 9, "Te 5s": 1, "the rest": 8}, "states_at_the_fermi_level_per_eV_per_atom_of_its_element": {"Cr 3d": 1.67, "Pd 4d": 0.81, "Te 5s": 0.053, "Te 5p": 0.71}}, "structure": {"cell": {"a": 3.977, "c": 7.948}, "sites": [["Cr", "1a", 0, 0, 0], ["Pd", "1c", 0.5, 0.5, 0], ["Pd", "1d", 0.5, 0.5, 0.5], ["Pd", "4i", 0, 0.5, 0.2397], ["Te", "1b", 0, 0, 0.5]], "relaxed_in": "r²SCAN", "starting_structure": "a calculated one from the Alexandria database"}, "ground_state": {"method": "r²SCAN", "program": "our DFT code", "energy_above_hull_meV_per_atom": 52, "magnetic_order": "antiferromagnetic"}, "notes_on_the_results": {"notes": ["Within 1.5 eV of the Fermi level the density of states, per eV and atom and averaged over about 0.1 eV, is highest (1.89) at the lower end of that range. Within 1.5 eV of the Fermi level it is lowest (0.28) at the upper end of that range."]}, "run_times": {"this_property": ["Our DFT code, r²SCAN single point with density of states (16 atoms, 7×7×7 k-mesh, 13×13×13 k-mesh for the density of states, spin-polarised): 2.1 min on 16 vCPUs (AMD EPYC)."]}}